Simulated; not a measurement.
{"formula": "Cr2SiO4", "space_group": "Fddd", "property": "the elastic constants, and the bulk, shear and Young's moduli, in a hybrid", "method": {"name": "small strains in a hybrid, starting from the crystal as relaxed in PBE0", "program": "dft", "run_in": "PBE0", "as_run": ["There are no elastic constants in PBE0. No k-mesh that a hybrid can take was found to suit all the strained cells."], "in_general": "The crystal is strained slightly along each independent direction, in the hybrid that relaxed it and its own magnetic order. Each cell's atoms are relaxed on a coarse k-mesh, and r²SCAN's change of stress on a fine one corrects for that, except in a magnetic or correlated insulator, or where a strain nearly closes r²SCAN's gap. The moduli are Hill's means at 0 K. The DFT code relaxes the crystal and each strained cell's atoms, and gives the stresses. Our own scripts combine them and fit the constants."}, "values": {"bulk_modulus_in_GPa": null, "shear_modulus_in_GPa": null, "Young's_modulus_in_GPa": null}, "structure": {"origin_choice": 2, "cell": {"a": 5.666, "b": 9.862, "c": 11.149}, "sites": [["Cr", "16f", 0.125, 0.4836, 0.125], ["Si", "8a", 0.125, 0.125, 0.125], ["O", "32h", 0.0448, 0.273, 0.451]], "relaxed_in": "PBE0", "starting_structure": "a measured one from the Crystallography Open Database"}, "notes_on_the_results": {"notes": ["There are no elastic constants in PBE0. No k-mesh that a hybrid can take was found to suit all the strained cells."]}}